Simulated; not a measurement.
{"formula": "YAl3N4", "space_group": "Cm", "property": "a dopant's or impurity's charge states, levels and formation energy", "of": {"defect": "Ga on Y's site"}, "series": ["Guests on Y's site in YAl3N4 (Cm)", "Ga on Y's site in different crystals"], "results": {"r²SCAN": {"method": {"name": "r²SCAN supercell at one k-point, searched from several starting structures in PBEsol, corrected for its size, and set against HSE06's band edges, with the energies of the states that are stable or nearly so from a larger supercell of 144 atoms", "program": "VASP 6.6.1 for the supercells and the alignment of the band edges, and our DFT code for the host's permittivities, gap in HSE06 and competing phases, with our own scripts for the search, the relaxations and the size correction", "known_error": "As it's run here, against 16 measured levels of s and p elements on a site (12 in Si or Ge), this method was 0.09 eV off on average, or 7% of the gap (34% at worst), where guessing mid-gap is 31% off. That passed our mark. It gave no value for 2 more. The tests of the method as it's run here weren't blind: the calculation, and our rules for which values count, were refined after results on those cases had been seen, though nothing was fitted to them. Localised holes have come out as much as 0.8 eV too deep, which for Zn in Ga₂O₃ was 108% of the measured depth. Formation energies were checked only for 8 interstitial 3d metals in Si, and were 0.43 eV (16%) from measured ones on average, and mostly too low.", "formation_energies": "They are VASP's, all lowered by 0.03 eV, which is our DFT code's difference from it on single points at a charge of 0, each with its own elements. That is because VASP's PAW files here are lighter."}, "values": {"host_band_gap_in_HSE06_eV": 3.71, "stable_charges": [2, 1, 0], "transition_levels": [{"charges": "+2/+1", "above_valence_band_eV": null, "below_conduction_band_eV": null}, {"charges": "+1/0", "rests_on": "the carrier's orbital in the distorted cell without it, which avoids self-interaction", "above_valence_band_eV": 0.5, "below_conduction_band_eV": 3.21, "kind": "hole localised at the defect"}], "formation_energy_with_fermi_level_at_valence_band_top_eV": {"+2": -2.62, "+1": -2.61, "0": -2.12}, "formation_energy_with_fermi_level_in_mid_gap_eV": -2.12, "growth_for_these_energies": {"favours_the_defect": "most", "chemical_potentials_from_elements_at_0_K_eV": {"Ga": 0.0, "Y": -2.62}, "in_equilibrium_with": ["the phases into which the crystal would decompose, in its place", "solid GaN from the Materials Project", "solid YN from the Materials Project"]}, "unpaired_electrons": {"+2": 0, "+1": 1, "0": 0}, "capture_of_a_carrier": {"charge_before": 1, "captures": "electron", "zero_phonon_line_eV": 3.21, "relaxation_energy_eV": 0.73, "mean_phonon_energy_meV": 66, "huang_rhys_factor": 11.1, "classical_barrier_to_nonradiative_capture_eV": 2.1, "emission_peak_if_radiative_eV": 2.48, "emission_width_at_300_K_eV": 0.56}}, "bader_charges": {"method": "Bader's partition of r²SCAN's density in our DFT code, on VASP's structures and spins, in units of e. They are usually much smaller than formal charges.", "by_the_cell's_charge": {"+2": {"guest": 1.52, "atom_that_it_replaces": 1.93, "nearest_neighbours": [{"element": "N", "count": 4, "mean_charge": -1.84, "in_the_perfect_crystal": -2.27}]}, "0": {"guest": 1.62, "atom_that_it_replaces": 1.93, "nearest_neighbours": [{"element": "N", "count": 4, "mean_charge": -2.2, "in_the_perfect_crystal": -2.27}]}}}, "second_code": {"method": "Our DFT code repeated the stable states in r²SCAN as single points on VASP's structures and spins, with its own PAW files and its own energies of the elements. It then searched each for a lower electronic state, with the spin free and the atoms held. The structures, the band edges, any change in a larger supercell and any hydrogen-like estimate are taken from the first calculation, so those aren't checked. For a localised carrier only the closed shell at its structure was repeated, since its energy is taken from that.", "levels_above_valence_band": {"(+1/0)": {"VASP_eV": 0.5, "dft_eV": 0.5, "difference_as_percent_of_the_gap": 0.1}}, "formation_energy_from_the_elements_in_mid_gap": {"VASP_eV": 0.54, "dft_eV": 0.51, "difference_as_percent": -5.6}, "search_by_charge": {"+2": "It found no state more than 0.05 eV lower.", "0": "It found no state more than 0.05 eV lower."}}}, "HSE06": {"method": {"name": "HSE06 supercell at one k-point, with the atoms relaxed from where r²SCAN left them after a search in PBEsol, and corrected for its size, with r²SCAN's changes of energy in a larger supercell of 144 atoms", "program": "Our DFT code, after the semilocal runs in VASP 6.6.1, with our own scripts for the search, the relaxations and the size correction", "known_error": "As it's run here, against 18 measured levels of s and p elements on a site (13 in Si or Ge), this method was 0.08 eV off on average, or 9% of the gap (36% at worst), and mostly too high, where guessing mid-gap is 32% off. That passed our mark. The tests of the method as it's run here weren't blind: the calculation, and our rules for which values count, were refined after results on those cases had been seen, though nothing was fitted to them. It usually binds a localised hole less deeply than the study in r²SCAN does."}, "values": {"host_band_gap_eV": 3.73, "stable_charges": [2, 1, 0], "transition_levels": [{"charges": "+2/+1", "above_valence_band_eV": 0.13, "below_conduction_band_eV": 3.6}, {"charges": "+1/0", "above_valence_band_eV": 0.3, "below_conduction_band_eV": 3.43}], "capture_of_a_carrier": {"charge_before": 1, "captures": "electron", "zero_phonon_line_eV": 3.43, "relaxation_energy_eV": 0.87, "mean_phonon_energy_meV": 68, "huang_rhys_factor": 12.9, "classical_barrier_to_nonradiative_capture_eV": 1.89, "emission_peak_if_radiative_eV": 2.56, "emission_width_at_300_K_eV": 0.61}}}, "DD-RSH-CAM": {"method": {"name": "DD-RSH-CAM supercell at one k-point, with the atoms relaxed from where r²SCAN left them after a search in PBEsol, and corrected for its size, with r²SCAN's changes of energy in a larger supercell of 144 atoms", "program": "Our DFT code, after the semilocal runs in VASP 6.6.1, with our own scripts for the search, the relaxations and the size correction", "known_error": "As it's run here, against 16 measured levels of s and p elements on a site (13 in Si or Ge), this method was 0.10 eV off on average, or 10% of the gap (42% at worst), and mostly too high, where guessing mid-gap is 31% off. That passed our mark. It gave no value for 2 more. The tests of the method as it's run here weren't blind: the calculation, and our rules for which values count, were refined after results on those cases had been seen, though nothing was fitted to them. Localised holes have come out over 1 eV too deep, which for Li in MgO is over 150% of the measured depth."}, "values": {"host_band_gap_eV": 4.26, "stable_charges": [2, 1, 0], "transition_levels": [{"charges": "+2/+1", "above_valence_band_eV": 0.44, "below_conduction_band_eV": 3.82}, {"charges": "+1/0", "above_valence_band_eV": 0.75, "below_conduction_band_eV": 3.51}], "capture_of_a_carrier": {"charge_before": 1, "captures": "electron", "zero_phonon_line_eV": 3.51, "relaxation_energy_eV": 0.91, "mean_phonon_energy_meV": 67, "huang_rhys_factor": 13.7, "classical_barrier_to_nonradiative_capture_eV": 1.86, "emission_peak_if_radiative_eV": 2.6, "emission_width_at_300_K_eV": 0.63}}}}, "agreement": "The functionals r²SCAN, HSE06 and DD-RSH-CAM agree that this defect can turn positive (a donor level), and that it is stable at a charge of +2, +1 and 0. A level counts here however deep it is, and needn't dope the crystal. Of the levels that can be compared, (+1/0) differs most: r²SCAN, HSE06 and DD-RSH-CAM put it 13%, 8% and 18% of the way up their gaps, and differ by 10% of the gap. Levels that aren't settled in r²SCAN are left out of this comparison, and may differ more. These results aren't independent: the hybrids start from r²SCAN's structures and spins, or from each other's, and try no other charge, and r²SCAN takes HSE06's band edges.", "formation_energy_from_the_elements_in_mid_gap": {"about": "The guest comes from its element at 0 K, and any atom that it replaces returns to its own, so no compound limits their chemical potentials. The Fermi level is in the middle of HSE06's gap, and each method has its own lowest charge there. The elements have r²SCAN's structures and magnetic orders in each method, but for weak moments and moves worth under 0.05 eV, and any change that r²SCAN found in a larger supercell is added in each. Unless it's noted otherwise, the r²SCAN and rev-vdW-DF2 values are VASP's, shifted by our DFT code's difference from it on single points in r²SCAN. The HSE06 value comes from the same code and supercells as its levels, with no dispersion forces. The rev-vdW-DF2 value comes from single points in VASP on r²SCAN's structures and spins, at each charge within 0.5 eV of the lowest in r²SCAN. HSE06's and rev-vdW-DF2's formation energies haven't been checked against measurements. HSE06's value rests on elemental Y, and a hybrid is poorly suited to a metal with partly filled d bands.", "r²SCAN": {"program": "VASP, shifted towards our DFT code", "charge": 0, "energy_eV": 0.51}, "HSE06": {"program": "our DFT code", "charge": 0, "energy_eV": 0.53, "by_charge_with_fermi_level_at_valence_band_top_eV": {"+2": 0.1, "+1": 0.23, "0": 0.53}}, "rev-vdW-DF2": {"program": "VASP, shifted towards our DFT code", "charge": 0, "energy_eV": 0.51}, "agreement": {"on_the_sign": "they agree", "spread_eV": 0.02, "spread_as_percent_of_the_mean_size": 4}}, "explaining_quantities": {"about": "These are for the first supercell, and the charges that came out stable, except those whose energy is only an estimate. Each functional relaxes from the last one's structure, and stops once it's predicted to gain under 8 meV more (16 in r²SCAN, after its first step), so distances may be a few hundredths of an Å off its own minimum, or still the last one's. One k-point can split bonds that should be equal, by as much as 6% for a soft centre in a narrow gap, and so a splitting of that size doesn't show a real distortion. A guest's move off its site may be false too. Orbitals are Kohn–Sham ones at the supercell's one k-point, which misses the band edges, and count from that functional's own valence-band top with no correction for the cell's charge, so they aren't transition levels. The nearest atoms needn't all be bonded.", "host_band_edges_on_r²SCAN's_structure_with_the_mean_potentials_aligned": {"r²SCAN": {"valence_band_top_eV": 0.0, "conduction_band_bottom_eV": 2.99}, "HSE06": {"valence_band_top_eV": -0.67, "conduction_band_bottom_eV": 3.04}}, "host_static_permittivity_in_r²SCAN_principal_values": [9.7, 9.8, 11.6], "r²SCAN": {"moments_and_shares": "within VASP's atomic spheres", "nearest_atoms_of_the_replaced_atom_Å": {"N": [2.13, 2.13, 2.2, 2.21]}, "by_charge": {"+2": {"nearest_atoms_Å": {"N": [1.87, 1.87, 1.95, 1.95]}, "guest_off_its_site_Å": 0.43, "largest_move_of_a_host_atom_Å": 0.81, "the_cell's_moment_μB": 0, "highest_filled_orbital": {"eV": -0.09, "percent_on_the_guest": 0}, "lowest_empty_orbital": {"eV": 2.93, "percent_on_the_guest": 1}}, "+1": {"nearest_atoms_Å": {"N": [1.93, 1.93, 1.94, 1.94]}, "guest_off_its_site_Å": 0.15, "largest_move_of_a_host_atom_Å": 0.33, "percent_of_the_trapped_carrier_on_the_guest": 2}, "0": {"nearest_atoms_Å": {"N": [1.92, 1.92, 1.98, 1.99]}, "guest_off_its_site_Å": 0.04, "largest_move_of_a_host_atom_Å": 0.23, "the_cell's_moment_μB": 0, "highest_filled_orbital": {"eV": -0.04, "percent_on_the_guest": 1}, "lowest_empty_orbital": {"eV": 3.8, "percent_on_the_guest": 1}}}}, "HSE06": {"moments_and_shares": "Hirshfeld's and Voronoi's, in our DFT code", "nearest_atoms_of_the_replaced_atom_Å": {"N": [2.12, 2.12, 2.19, 2.21]}, "by_charge": {"+2": {"nearest_atoms_Å": {"N": [1.87, 1.88, 1.95, 1.96]}, "guest_off_its_site_Å": 0.43, "largest_move_of_a_host_atom_Å": 0.81, "the_cell's_moment_μB": 0, "highest_filled_orbital": {"eV": -0.08, "percent_on_the_guest": 0}, "lowest_empty_orbital": {"eV": 3.99, "percent_on_the_guest": 1}}, "+1": {"nearest_atoms_Å": {"N": [1.93, 1.93, 1.94, 1.94]}, "guest_off_its_site_Å": 0.17, "largest_move_of_a_host_atom_Å": 0.34, "the_cell's_moment_μB": 1, "moment_on_the_guest_μB": 0.01, "highest_filled_orbital": {"eV": -0.07, "percent_on_the_guest": 0}, "lowest_empty_orbital": {"eV": 1.29, "percent_on_the_guest": 2}}, "0": {"nearest_atoms_Å": {"N": [1.92, 1.92, 1.98, 1.99]}, "guest_off_its_site_Å": 0.05, "largest_move_of_a_host_atom_Å": 0.23, "the_cell's_moment_μB": 0, "highest_filled_orbital": {"eV": -0.03, "percent_on_the_guest": 1}, "lowest_empty_orbital": {"eV": 4.58, "percent_on_the_guest": 1}}}}, "DD-RSH-CAM": {"moments_and_shares": "Hirshfeld's and Voronoi's, in our DFT code", "nearest_atoms_of_the_replaced_atom_Å": {"N": [2.12, 2.12, 2.19, 2.21]}, "by_charge": {"+2": {"nearest_atoms_Å": {"N": [1.88, 1.88, 1.95, 1.95]}, "guest_off_its_site_Å": 0.43, "largest_move_of_a_host_atom_Å": 0.81, "the_cell's_moment_μB": 0, "highest_filled_orbital": {"eV": -0.09, "percent_on_the_guest": 0}, "lowest_empty_orbital": {"eV": 4.71, "percent_on_the_guest": 1}}, "+1": {"nearest_atoms_Å": {"N": [1.93, 1.93, 1.94, 1.94]}, "guest_off_its_site_Å": 0.17, "largest_move_of_a_host_atom_Å": 0.34, "the_cell's_moment_μB": 1, "moment_on_the_guest_μB": 0.01, "highest_filled_orbital": {"eV": -0.07, "percent_on_the_guest": 0}, "lowest_empty_orbital": {"eV": 2.23, "percent_on_the_guest": 2}}, "0": {"nearest_atoms_Å": {"N": [1.92, 1.92, 1.99, 1.99]}, "guest_off_its_site_Å": 0.04, "largest_move_of_a_host_atom_Å": 0.22, "the_cell's_moment_μB": 0, "highest_filled_orbital": {"eV": -0.04, "percent_on_the_guest": 0}, "lowest_empty_orbital": {"eV": 5.2, "percent_on_the_guest": 1}}}}}, "structure": {"host": {"relaxed_in": "r²SCAN", "relaxed_by": "our DFT code", "cell": {"a": 11.845, "b": 3.271, "c": 5.736, "beta": 118.34}, "sites": [["Y", "2a", 0, 0, 0], ["Al", "2a", 0.2359, 0, 0.8852], ["Al", "2a", 0.4979, 0, 0.4855], ["Al", "2a", 0.7508, 0, 0.414], ["N", "2a", 0.053, 0, 0.6809], ["N", "2a", 0.3036, 0, 0.2896], ["N", "2a", 0.5731, 0, 0.2669], ["N", "2a", 0.7878, 0, 0.784]], "starting_structure": "an ordered model of a disordered alloy, made by putting other elements into a structure from the Materials Project or the Crystallography Open Database and relaxing it with the learned potential PET-OMat"}, "defect_in_r²SCAN": {"supercell_vectors_Å": [[0.0, -9.812, 0.0], [9.133, 0.0, 5.029], [-8.634, -4.906, 5.067]], "the_16_nearest_atoms_from_the_guest_by_charge_Å": {"+2": [["N", 1.5, 0.0, -1.12], ["N", -1.73, 0.0, -0.7], ["N", 0.22, 0.83, 1.75], ["N", 0.22, -0.83, 1.75], ["Al", -1.25, 0.0, -2.64], ["Al", 1.41, 1.64, -2.19], ["Al", 1.41, -1.65, -2.19], ["Y", 0.12, -3.03, 0.56], ["Y", 0.12, 3.04, 0.56], ["Al", -2.7, 1.63, -0.14], ["Al", -2.7, -1.64, -0.14], ["Al", 3.21, 0.0, -0.12], ["Al", -1.34, 1.48, 2.87], ["Al", -1.34, -1.48, 2.87], ["Al", 2.03, 1.48, 2.53], ["Al", 2.03, -1.48, 2.53]], "+1": [["N", 0.19, 1.32, 1.4], ["N", 0.19, -1.32, 1.4], ["N", -1.72, 0.0, -0.9], ["N", 1.42, 0.0, -1.33], ["Al", -1.26, 0.0, -2.82], ["Al", 3.14, 0.0, -0.39], ["Y", 0.08, -3.16, 0.18], ["Y", 0.08, 3.16, 0.18], ["Al", -2.72, -1.63, -0.41], ["Al", -2.72, 1.63, -0.41], ["Al", 1.39, 1.63, -2.43], ["Al", 1.39, -1.63, -2.43], ["Al", -1.32, 1.56, 2.57], ["Al", -1.32, -1.56, 2.57], ["Al", 1.94, 1.55, 2.21], ["Al", 1.94, -1.55, 2.21]], "0": [["N", 0.17, 1.45, 1.24], ["N", 0.17, -1.45, 1.24], ["N", -1.72, 0.0, -0.98], ["N", 1.39, 0.0, -1.42], ["Al", 3.1, 0.0, -0.5], ["Al", -1.28, -1.58, 2.42], ["Al", -1.28, 1.59, 2.42], ["Al", -1.27, 0.0, -2.9], ["Al", 1.87, 1.58, 2.06], ["Al", 1.87, -1.57, 2.06], ["Y", 0.05, -3.21, 0.01], ["Y", 0.05, 3.21, 0.01], ["Al", -2.72, -1.62, -0.52], ["Al", -2.72, 1.62, -0.52], ["N", 2.92, 0.0, 1.51], ["Al", 1.38, 1.62, -2.53]]}}}, "notes": {"on all the methods": ["Charges from +2 to −2 were calculated, in a supercell of 72 atoms whose images lie 9.8 Å apart. There, at one mean-value k-point, away from Γ, VASP relaxed 46 defect structures with PBEsol, and then, with r²SCAN, the best at each charge that the defect held. A relaxation stops, often at its first step in the second functional, once it is predicted to gain under 4 meV more in the first or 8 meV in the second (16 after its first step), and that gain is counted. One that runs out of steps may have up to 50 meV left. The size correction (after Kumagai and Oba) uses a static permittivity of 9.7 to 11.6 by axis. Of the structures in PBEsol, 16 began from random distortions, at charges of +2 and 0, and twelve of these came to no usable end. Where PBEsol left other forms near the best there, the lowest few were relaxed in r²SCAN too. Last, three in PBEsol began from the best structure of a nearby charge. That stage found no clearly lower state that is counted.", "An electron that might trap itself beside it wasn't sought.", "This Ga has no valence electron left to give once the defect's charge is 0, so at +2 the further holes are on the host's atoms.", "Only the nearest neighbours are listed, so longer bonds may be left out.", "Every value leaves out spin–orbit coupling, which in r²SCAN hardly changes the host's gap.", "The host was relaxed with its symmetry kept. On a coarser k-mesh that both codes took, VASP's gap with the supercell's PAW files differs from our DFT code's in HSE06 by −0.021 eV (−0.6%), and in DD-RSH-CAM by −0.032 eV (−0.8%).", "DD-RSH-CAM's share of exact exchange comes from the electronic permittivity in r²SCAN, and wasn't made self-consistent. Fitted to the screening in the random-phase approximation on r²SCAN's bands, its inverse range is 1.39 Å⁻¹.", "The search can still miss a lower structure. In 91 settled defects of a random sample, twelve further random starting structures at each charge that they held lowered the least energy at some Fermi level by over 0.1 eV in 11, in r²SCAN's first supercell. The median of those falls was 0.4 eV (17% of the gap), and the largest 1.9 eV. Counting unstable charges too, 27 of 424 states fell by over 0.1 eV. This record's values include no such further random structures.", "To scale any error here, 0.1 eV is 2.7% of this crystal's gap in HSE06. The tests and other runs of ours that the methods' notes cite mostly used earlier builds of the programs."], "on r²SCAN": ["Its formation energy is below zero at every Fermi level, so either the crystal takes up this defect in bulk, or a competing phase that would limit it isn't listed.", "Aligned by the mean electrostatic potential, HSE06's valence-band top lies 0.67 eV below r²SCAN's, and its conduction-band bottom 0.05 eV above r²SCAN's, whose gap is 2.99 eV with the supercell's settings. Unless it is said below, a deep level stays put while those edges move, so its depth changes by that edge's shift.", "With r²SCAN, VASP also relaxed the states that are stable or nearly so in a larger supercell, of 144 atoms whose images lie 12.4 Å apart, and corrected them likewise. That changed their energies by −0.20 eV at +2, −0.08 eV at +1 with the hole trapped and −0.06 eV at 0. The results include those changes, while the structures and the relaxation that follows a capture are the first cell's. Any other charge takes the change of the nearest one that was repeated without a trapped carrier. Counting from the valence-band top, the first cell alone gave (+1/0) at 0.47 eV.", "The level (+2/+1) isn't settled, since if the localised hole comes out too deep, it comes out too near the valence band. The crossing (+2/0) doesn't depend on that, and lies 0.25 eV above the valence-band top. At the level (+1/0) the hole is localised on a pair of N that were 2.91 Å apart. Its energy is taken from the orbital that it empties, in the distorted cell with that orbital filled, since r²SCAN would spread it out, and moves with the valence-band top from r²SCAN to HSE06.", "At a charge of 0, it has 4 N at 1.92 to 1.99 Å, where Y had 4 N at 2.12 to 2.21 Å. At a charge of +2, it has 4 N at 1.87 to 1.95 Å, where Y had 4 N at 2.12 to 2.21 Å, and lies 0.4 Å off the site, and 2 N atoms have moved 0.8 Å towards the defect's site, and two N have formed a bond of 1.66 Å. At a charge of +1 the defect has the localised hole. It is shared by two N, which close from 2.91 to 2.64 Å and hold 30% of its orbital each.", "These energies put the crystal 276 meV per atom above its competing phases of other formulas, so it is taken as level with them, which narrows the chemical potentials' range or fixes them.", "At a charge of +1 the defect can capture an electron from the conduction-band bottom, which frees 3.21 eV. The atoms then move, by 2.0 amu^½ Å in mass-weighted distance, and give 0.73 eV to phonons, so the emission peaks at 2.48 eV. Of that relaxation, 0.20 eV is the correction for the cell's size, mostly for the ions' polarisation beyond it. The motion and its forces are only those within the cell. By the forces that set off that motion, the phonons' mean energy is 66 meV, and so the Huang–Rhys factor is 11. That makes the band 0.52 eV wide at half its height in the cold, and 0.56 eV at 300 K. The two states' parabolas cross 2.1 eV up, which is the classical barrier to capture without light. Any error in HSE06's gap passes into these energies. Stiff modes rule the phonons' mean energy, so the Huang–Rhys factor is a lower bound. In our tests of an earlier version of this method in GaN, emission peaks were 0.15 to 0.9 eV too low, or 4 to 26% of its gap.", "By this method a hole also traps itself in the perfect crystal, by perhaps 0.18 eV, so no more than the rest of its depth binds it to the defect.", "These numbers aren't settled, and are only for information. Counted from the valence-band top, the runs put the level (+2/+1) at 0.01 eV.", "N₂ is taken as no richer than at 1000 K and 1 bar, and all else is at 0 K. With the Fermi level less than 2.61 eV above the valence-band top its energy is below zero, so it would form until it had pushed the Fermi level back. No growth is in equilibrium with so unstable a crystal. ", "The charge +1 is stable by only 0.24 eV, which is within this method's error, so it may not be stable at all. HSE06 often makes so wide a gap too narrow, by a few tenths of an eV or, in the widest, by over 2 eV, so levels may lie further from one edge or both than is given, and one just inside the true gap may be missed. The edges' error also passes into the formation energies of charged states, and of those with a shallow or localised carrier.", "The chemical potentials rest on energies at 0 K in r²SCAN, by our DFT code, of the elements, the host and any competing phases, each relaxed within its symmetry and searched for lower magnetic states in small cells. Those phases were picked from lists of known and predicted crystals by earlier calculations and learned potentials' estimates, so one may have been missed. Unmeasured cells that seem to be only the host with a little of the guest weren't counted.", "The formation energy depends only on the difference between the two chemical potentials, and other pairs may give the same."], "on HSE06": ["Our DFT code then relaxed the perfect cell and four of the defect's structures in HSE06, on the same lattice. The perfect cell's atoms moved by up to 0.01 Å, which gained 0.02 eV, and the defect's structures were given the same moves beforehand. The valence-band top and the gap of 3.73 eV are HSE06's by our DFT code for the crystal's own cell, whose atoms were relaxed likewise, but on a k-mesh and with its symmetry kept. That widened the gap by 0.02 eV.", "At each structure's end our DFT code searched for a lower electronic state, with the net spin free. The atoms were held in that search, so it can miss a state that is lower only once they have moved. For the states that count it found none more than 0.03 eV lower.", "With r²SCAN, VASP also relaxed the states that are stable or nearly so in a larger supercell, of 144 atoms whose images lie 12.4 Å apart, and corrected them likewise. That changed their energies by −0.20 eV at +2, −0.08 eV at +1 and −0.06 eV at 0. HSE06 wasn't run in that cell, and its energies at those charges are given the same changes. Any other charge takes the change of the nearest one that was repeated without a trapped carrier. Where its own hole is spread and not trapped, that state takes the change of the one without it.", "As the Fermi level rises through the gap, the defect's charge goes from +2 to +1, then 0. (+2/+1) lies 0.13 eV above the valence-band top and 3.60 eV below the conduction-band bottom. (+1/0) lies 0.30 eV above the valence-band top and 3.43 eV below the conduction-band bottom. No negative state was found to be stable in the gap.", "Counting from the valence-band top, the study from r²SCAN's energies, in HSE06's gap of 3.71 eV on r²SCAN's structure, has (+2/+1) unsettled at 0.01 eV; (+1/0) at 0.50 eV. That study's energy at a charge of +1 isn't plain r²SCAN's, whose self-interaction tends to spread a carrier. The trapped hole's energy is taken from its orbital, as calculated in the same structure without that carrier.", "At a charge of 0, it has 4 N at 1.92 to 1.99 Å, where Y had 4 N at 2.12 to 2.21 Å. At a charge of +1, with one unpaired electron and 75% of the atoms' spin on two N, it has 4 N at 1.93 Å, where Y had 4 N at 2.12 to 2.21 Å. At a charge of +2, it has 4 N at 1.87 to 1.96 Å, where Y had 4 N at 2.12 to 2.21 Å, and lies 0.4 Å off the site, and 2 N atoms have moved 0.8 Å towards the defect's site, and two N have formed a bond of 1.65 Å.", "The defect's own relaxation in HSE06 gained 0.02 eV at +2, 0.01 eV at +1 and 0.01 eV at 0. With self-interaction taken out, the study in r²SCAN traps a hole 0.50 eV from the valence-band top, at a charge of +1. Methods can differ by half an eV or more on such a carrier, even on one structure.", "At a charge of +1 the defect can capture an electron from the conduction-band bottom, which frees 3.43 eV. The atoms then move, by 2.1 amu^½ Å in mass-weighted distance, and give 0.87 eV to phonons, so the emission peaks at 2.56 eV. Of that relaxation, 0.21 eV is the correction for the cell's size, mostly for the ions' polarisation beyond it. The motion and its forces are only those within the cell. By the forces that set off that motion, the phonons' mean energy is 68 meV, and so the Huang–Rhys factor is 13. That makes the band 0.57 eV wide at half its height in the cold, and 0.61 eV at 300 K. The two states' parabolas cross 1.9 eV up, which is the classical barrier to capture without light. Any error in HSE06's gap passes into these energies. Stiff modes rule the phonons' mean energy, so the Huang–Rhys factor is a lower bound. This hybrid's light, as it's calculated here, wasn't checked against measurement.", "That near the valence-band top, and at so high a charge, (+2/+1) may not lie in the gap at all, given the error of the correction for the cell's size.", "The charge +1 is stable by only 0.08 eV, which is within this method's error, so it may not be stable at all. In the study in r²SCAN, the last hole at a charge of +2 is bound hardly more deeply, if at all, than one that traps itself in the perfect crystal, which gains perhaps 0.18 eV with its self-interaction avoided. So it may belong or pass to the host, and that charge may not be stable. HSE06 often makes so wide a gap too narrow, by a few tenths of an eV or, in the widest, by over 2 eV, so levels may lie further from one edge or both than is given, and one just inside the true gap may be missed.", "The search can miss holes that are trapped on separate anions, and the hybrid was given a further start for them only where its notes say so, on one choice of atoms. So a state with several holes may lie lower than any here, by some tenths of an eV or more, which would move or add levels on the valence band's side."], "on DD-RSH-CAM": ["Our DFT code then relaxed the perfect cell and four of the defect's structures in DD-RSH-CAM, on the same lattice. The perfect cell's atoms moved by up to 0.01 Å, which gained 0.03 eV, and the defect's structures were given the same moves beforehand. The valence-band top and the gap of 4.26 eV are DD-RSH-CAM's by our DFT code for the crystal's own cell, whose atoms were relaxed likewise, but on a k-mesh and with its symmetry kept. That widened the gap by 0.04 eV. DD-RSH-CAM's share of exact exchange falls from 100% at short range to 20% at long range, which is the inverse of the crystal's electronic permittivity, and is half way between at 0.3 Å.", "At each structure's end our DFT code searched for a lower electronic state, with the net spin free. The atoms were held in that search, so it can miss a state that is lower only once they have moved. For the states that count it found none more than 0.03 eV lower.", "With r²SCAN, VASP also relaxed the states that are stable or nearly so in a larger supercell, of 144 atoms whose images lie 12.4 Å apart, and corrected them likewise. That changed their energies by −0.20 eV at +2, −0.08 eV at +1 and −0.06 eV at 0. DD-RSH-CAM wasn't run in that cell, and its energies at those charges are given the same changes. Any other charge takes the change of the nearest one that was repeated without a trapped carrier. Where its own hole is spread and not trapped, that state takes the change of the one without it.", "As the Fermi level rises through the gap, the defect's charge goes from +2 to +1, then 0. (+2/+1) lies 0.44 eV above the valence-band top and 3.82 eV below the conduction-band bottom. (+1/0) lies 0.75 eV above the valence-band top and 3.51 eV below the conduction-band bottom. No negative state was found to be stable in the gap.", "Counting from the valence-band top, the study from r²SCAN's energies, in HSE06's gap of 3.7 eV, has (+2/+1) unsettled at 0.01 eV; (+1/0) at 0.50 eV. That puts (+1/0) 3.21 eV below HSE06's conduction-band bottom. That study's energy at a charge of +1 isn't plain r²SCAN's, whose self-interaction tends to spread a carrier. The trapped hole's energy is taken from its orbital, as calculated in the same structure without that carrier.", "At a charge of 0, it has 4 N at 1.92 to 1.99 Å, where Y had 4 N at 2.12 to 2.21 Å. At a charge of +1, with one unpaired electron and 79% of the atoms' spin on two N, it has 4 N at 1.94 Å, where Y had 4 N at 2.12 to 2.21 Å. At a charge of +2, it has 4 N at 1.88 to 1.95 Å, where Y had 4 N at 2.12 to 2.21 Å, and lies 0.4 Å off the site, and 2 N atoms have moved 0.8 Å towards the defect's site, and two N have formed a bond of 1.65 Å.", "The defect's own relaxation in DD-RSH-CAM gained 0.02 eV at +2, 0.01 eV at +1 and 0.02 eV at 0. With self-interaction taken out, the study in r²SCAN traps a hole 0.50 eV from the valence-band top, at a charge of +1. Methods can differ by half an eV or more on such a carrier, even on one structure.", "At a charge of +1 the defect can capture an electron from the conduction-band bottom, which frees 3.51 eV. The atoms then move, by 2.2 amu^½ Å in mass-weighted distance, and give 0.91 eV to phonons, so the emission peaks at 2.60 eV. Of that relaxation, 0.21 eV is the correction for the cell's size, mostly for the ions' polarisation beyond it. The motion and its forces are only those within the cell. By the forces that set off that motion, the phonons' mean energy is 67 meV, and so the Huang–Rhys factor is 14. That makes the band 0.58 eV wide at half its height in the cold, and 0.63 eV at 300 K. The two states' parabolas cross 1.9 eV up, which is the classical barrier to capture without light. Any error in DD-RSH-CAM's gap passes into these energies. Stiff modes rule the phonons' mean energy, so the Huang–Rhys factor is a lower bound. This hybrid's light, as it's calculated here, wasn't checked against measurement.", "In the study in r²SCAN, the last hole at a charge of +2 is bound hardly more deeply, if at all, than one that traps itself in the perfect crystal, which gains perhaps 0.18 eV with its self-interaction avoided. So it may belong or pass to the host, and that charge may not be stable.", "The search can miss holes that are trapped on separate anions, and the hybrid was given a further start for them only where its notes say so, on one choice of atoms. So a state with several holes may lie lower than any here, by some tenths of an eV or more, which would move or add levels on the valence band's side."]}, "run_times": ["HSE06 single point, with a search for lower states, in our DFT code, 2 runs (72 atoms): 175 s each on 8 vCPUs (AMD EPYC, Intel Xeon).", "HSE06 relaxation, with a search for lower states, in our DFT code, 5 runs (72 atoms): 117 to 882 s each on 8 vCPUs (AMD EPYC).", "HSE06 band edges of the host in our DFT code (8 atoms): 15 s on 16 vCPUs (AMD EPYC).", "HSE06 relaxation of the host's own cell in our DFT code (8 atoms): 34 s on 8 vCPUs (AMD EPYC).", "HSE06 band edges of the host in our DFT code (8 atoms): 35 s on 8 vCPUs (Intel Xeon).", "DD-RSH-CAM single point, with a search for lower states, in our DFT code, 2 runs (72 atoms): 153 to 261 s each on 8 vCPUs (AMD EPYC, Intel Xeon).", "DD-RSH-CAM relaxation, with a search for lower states, in our DFT code, 5 runs (72 atoms): 179 to 1,498 s each on 8 vCPUs (AMD EPYC, Intel Xeon).", "DD-RSH-CAM band edges of the host in our DFT code (8 atoms): 25 s on 16 vCPUs (AMD EPYC).", "DD-RSH-CAM relaxation of the host's own cell in our DFT code (8 atoms): 42 s on 8 vCPUs (AMD EPYC).", "DD-RSH-CAM band edges of the host in our DFT code (8 atoms): 39 s on 8 vCPUs (AMD EPYC).", "HSE06 single point of a reference in our DFT code, 2 runs (2 to 4 atoms): 38 to 66 s each on 8 vCPUs (AMD EPYC, Intel Xeon).", "r²SCAN single point, with a search for lower states, in our DFT code, 4 runs (72 atoms): 29 to 83 s each on 8 vCPUs (AMD EPYC, Intel Xeon).", "r²SCAN single point of a reference in our DFT code, 2 runs (2 to 4 atoms): 4 to 10 s each on 8 vCPUs (AMD EPYC, Intel Xeon)."]}